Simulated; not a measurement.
{"formula": "Sc2RhPt3Si4", "space_group": "P-4m2", "property": "plasma frequency and Fermi velocity", "method": {"name": "r²SCAN", "program": "The DFT code and BoltzTraP2 26.3.1", "known_error": "In our tests on 28 metals, its plasma frequencies missed the measured ones by 13% in the median and were mostly too high, most of all in the magnets Fe and FeSn, at 1.7 and 2.6 times the measured."}, "notes": ["BoltzTraP2 interpolated the bands from 780 irreducible k-points. The sums over the Fermi surface are at 300 K, without spin–orbit coupling. The plasma frequency is Drude's, unscreened. All electrons are taken to have one mean free path λ, which isn't calculated. Correlations that make electrons heavier are left out."], "values": {"plasma_frequency_eV": 4.36, "rms_fermi_velocity_1e5_m_per_s": 5.5, "resistivity_times_mean_free_path_1e-16_ohm_m2": 14.7, "lowest_plasma_frequency_eV": 4.28, "highest_plasma_frequency_eV": 4.5, "resistivity_times_mean_free_path_along_best_axis_1e-16_ohm_m2": 14.6, "resistivity_times_mean_free_path_along_worst_axis_1e-16_ohm_m2": 14.9}, "structure": {"cell": {"a": 3.94, "c": 10.295}, "sites": [["Sc", "2g", 0, 0.5, 0.2392], ["Rh", "1a", 0, 0, 0], ["Pt", "1b", 0.5, 0.5, 0], ["Pt", "2g", 0, 0.5, 0.6359], ["Si", "1c", 0.5, 0.5, 0.5], ["Si", "1d", 0, 0, 0.5], ["Si", "2g", 0, 0.5, 0.8635]], "relaxed_in": "r²SCAN", "starting_structure": "a calculated one from the Alexandria database"}, "ground_state": {"method": "r²SCAN", "program": "dft", "energy_above_hull_meV_per_atom": 34, "magnetic_order": "none"}, "notes_on_the_results": {"notes": ["The plasma frequency is 4.28 eV in the ab plane and 4.50 along c, with a root mean square of 4.36. On their own k-mesh, these sums have 0.38 states per eV and atom at the Fermi level.", "The resistivity times λ is 14.6 × 10⁻¹⁶ Ω m² in the ab plane and 14.9 along c, with a harmonic mean of 14.7."]}, "run_times": {"this_property": ["r²SCAN single point with band energies (10 atoms, 294 k-points, bands at 56 k-points): 13 s on 4 vCPUs (AMD EPYC).", "r²SCAN single point with band energies, 6 runs (10 atoms, 294 k-points): from 12 s (bands at 140 k-points) to 23 s (bands at 780 k-points) on 16 vCPUs (AMD EPYC), summing to 1.9 min.", "BoltzTraP2, band interpolation and Boltzmann transport, 4 runs (10 atoms, 4 bands): from 5 s (56 irreducible k-points) to 7 s (780 irreducible k-points) on 4 vCPUs (AMD EPYC), summing to 22 s.", "Together these used 32 vCPU-minutes."]}}